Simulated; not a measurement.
{"formula": "CuScO2", "space_group": "R-3m", "property": "point defect", "of": {"defect": "Cu on Sc's site"}, "method": {"name": "DD-RSH-CAM supercell at one k-point, with the atoms held where r²SCAN left them after a search in PBEsol, and corrected for its size", "program": "VASP 6.6.1, with our DFT code for the band gap and the permittivities, and pydefect 0.10.1 for the correction", "known_error": "This sort of defect wasn't checked systematically, but donors' levels deeper than 0.1 eV were 0.4 eV from measured ones on average, and anion vacancies' 0.2 eV."}, "notes": ["Charges from 0 to −4 were calculated, in a supercell of 60 atoms whose images lie 9.6 Å apart. There, at one mean-value k-point, away from Γ, VASP relaxed 17 defect structures with PBEsol, and then, with r²SCAN, the best at each charge that the defect held. A relaxation stops, often at its first step in the second functional, once it is predicted to gain under 4 meV more in the first or 8 meV in the second, and that gain is counted. One that runs out of steps may have up to 50 meV left. The size correction (after Kumagai and Oba) uses a static permittivity of 8.0 to 14.8 by axis.", "The remaining notes are on the crystal's structure and ground state.", "r²SCAN binds monovalent Cu in oxides too weakly against divalent Cu and the metal, by about 0.1 eV for each Cu atom in our test against measurement. So it makes Cu₂O unstable against CuO and Cu, though the real one is stable.", "r²SCAN puts Cu's and Ag's filled d levels too high, so such a compound's gap is typically 0.8 to 1.5 eV too narrow, and can close."], "caution": "Some of these results are doubtful; see the notes after them.", "values": {"stable_charges": null, "transition_levels": null}, "structure": {"cell": {"a": 3.216, "c": 17.031}, "sites": [["Cu", "3a", 0, 0, 0], ["Sc", "3b", 0, 0, 0.5], ["O", "6c", 0, 0, 0.107]], "relaxed_in": "r²SCAN", "starting_structure": "a measured one from the Crystallography Open Database"}, "ground_state": {"method": "r²SCAN", "program": "our DFT code", "energy_above_hull_meV_per_atom": 12, "magnetic_order": "none"}, "notes_on_the_results": {"notes": ["VASP then ran DD-RSH-CAM on four of the defect's structures and on the perfect cell, with the atoms held. Those are the states that were stable in r²SCAN or might become so, and the hybrid hasn't tested any other charge. The valence-band top is the perfect cell's highest level, moved by r²SCAN's step from its k-point to the true top, and the gap of 4.6 eV is DD-RSH-CAM's by our DFT code. DD-RSH-CAM's share of exact exchange falls from 100% at short range to 18% at long range, which is the inverse of the crystal's electronic permittivity, and is half way between at 0.3 Å. In our tests DD-RSH-CAM gives Cu₂O its measured gap, but makes those of CuCl, CuBr and CuI 0.5 to 0.8 eV too wide.", "Its levels in DD-RSH-CAM aren't settled, since not every run finished soundly.", "Counting from the valence-band top, the study from r²SCAN's energies, in HSE06's gap of 3.6 eV, has (0/−1) at 1.04 eV; (−1/−2) at 2.06 eV; (−2/−4) unsettled at 3.45 eV. That puts (0/−1) 2.56 eV and (−1/−2) 1.54 eV below HSE06's conduction-band bottom.", "These further numbers aren't settled. By DD-RSH-CAM's own states, at −1, −2 and −4, (−1/−2) lies 0.65 eV below the conduction-band bottom, and (−2/−4) lies 0.37 eV below the conduction-band bottom."]}, "run_times": {"this_property": ["Our DFT code, r²SCAN DFPT permittivity and Born charges with their ground state (4 atoms, 338 k-points, further k-points of its own for the field's response): 11 s on 4 vCPUs (AMD EPYC).", "Our DFT code, RPA@r²SCAN dielectric matrix at one q-point with its ground state (4 atoms, 16 k-points, 456 empty bands, 150 eV screening cutoff): 5 s on 4 vCPUs (AMD EPYC).", "Our DFT code, DD-RSH-CAM single point (4 atoms, 196 k-points): 12 s on 16 vCPUs (AMD EPYC).", "Our DFT code, DD-RSH-CAM's screened stand-in single point with band energies, 2 runs (4 atoms, 196 k-points): 19 s (bands at 1 k-point) and 20 s (bands at 3 k-points) on 16 vCPUs (AMD EPYC).", "Our DFT code, r²SCAN single point (4 atoms, 196 k-points): 3 s on 4 vCPUs (AMD EPYC).", "Our DFT code, HSE06 single point with band energies, 2 runs (4 atoms, 196 k-points): 7 s (bands at 1 k-point) and 23 s (bands at 3 k-points) on 16 vCPUs (AMD EPYC).", "Our DFT code, r²SCAN single point with band energies (4 atoms, 432 k-points, bands at 4 k-points): 3 s on 4 vCPUs (AMD EPYC).", "Our DFT code, r²SCAN DFPT Γ-point phonons, permittivity and Born charges with their ground state (4 atoms, 338 k-points, further k-points of its own for the field's response): 13 s on 4 vCPUs (AMD EPYC).", "pydefect, finite-size charge corrections, 24 runs: 2 to 3 s each on 4 vCPUs, summing to 55 s.", "Its runs, timed or not, include those on the perfect crystal, and the semilocal search for the defect's structures."]}}